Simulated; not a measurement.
{"film": "Rh", "face": "Rh(111)", "precursor": "Rh(acac)3", "co_reactants": ["chd"], "abbreviations": {"Hacac": "acetylacetone (enol), C5H8O2", "acac": "acetylacetonate, C5H7O2", "chd": "1,3-cyclohexadiene, C6H8", "C6H6": "benzene, C6H6"}, "about": "A calculated cycle of thermal atomic layer deposition (ALD), in growth on one face of the film itself, so it says nothing of nucleation on another material. Its values are calculated, and use a measurement only where they say so. The precursor and the process may never have been tried, and volatility wasn't calculated. * marks an adsorbed species, (g) a gas and (s) a solid. Formulas show which atoms are joined, and no multiple bonds.", "caveat": "In rev-vdW-DF2's tests of this slab with Cl, CO and an adatom, a finer k-mesh than the energies' moved an energy of adsorption by up to 0.01 eV (0.6%), a wider cell (where the site was the same) by 0.04 eV (2.1%), and more held layers by 0.06 eV (3.0%), where the percentages are of those energies' mean size. The clean slab has no moment in rev-vdW-DF2, but r²SCAN+rVV10 has a magnetic state that is 3 meV an atom lower, which isn't used.", "series": ["Thermal ALD on Rh(111) with chd, in which the metal's precursor changes", "Thermal ALD on Rh(111) from Rh(acac)3, in which the co-reactant changes", "Thermal ALD from Rh(acac)3 and chd, in which the film or its face changes"], "conditions": "Rh(acac)3 at 10 Pa for 2 s, then chd at 100 Pa for 10 s, each followed by 5 s in vacuum.", "method": {"slab": "The slab was cut from the crystal at rev-vdW-DF2's lattice (a = 3.811 Å), and is 6.6 Å thick, with its lowest 50% of atoms held.", "dft": "Plane-wave PAW DFT in our DFT code. Each adsorbed fragment and each step was calculated alone on a slab about 11 to 14 Å wide. Learned potentials proposed poses and paths, and rev-vdW-DF2 gave the structures and the adsorbates' harmonic vibrations. r²SCAN+rVV10, optB88-vdW and RPBE are single points on those. optB88-vdW is close kin to rev-vdW-DF2, so their agreement shows little. RPBE has no dispersion, and can leave a molecule unbound on those structures, which acts as a false barrier to its landing, so its kinetics means little for bulky precursors. r²SCAN+rVV10 would make this slab a magnet, so for states with a moment it ran without spin, and rev-vdW-DF2's change with spin was added. ", "network": "The steps were listed by rule: the loss of each ligand, the scissions of small fragments, chosen transfers of H and of ligands, and the ways to volatile products. A step outside that list may be faster. A metal complex or silane that any of our cycles doses is taken only in the pose in which it lands, even where a step makes it on the face. Some have a form that is lower by 0.2 to about 2 eV, so such a step can be far too slow. A larger ligand breaks down only by the one or two routes that a rough search with the learned potential PET-MAD found easiest, and takes H in one order. That choice matters: for one Ru precursor, adding other cycles' carbon fragments cut the growth 7 to 600 times, and the precursor's own deposition thousands of times.", "rates": "Harmonic transition-state theory, on the adsorbates' own modes less a saddle's lowest, with those under 50 cm⁻¹ raised to that, and ideal gases with their full entropy. There's no tunnelling, and equivalent paths count once. Diffusion and a molecule's landing in its adsorbed state are assumed to have no barrier. An atom joins or leaves a solid, with no barrier, as a bare adatom. On a flat face a lone one usually lies well above the solid, so the last ligand may leave more easily at a real step or island. A metal atom can also do so with one of the face's O, as at a kink, and in a further run with one halogen. Either can give etching, which may or may not be real. Where DFT's layers of a compound film's own elements, or of Al or Zn, gather into islands, atoms also pass straight between those and the solids, which can speed etching as well as growth, though a step's values are a lone adatom's. Other atoms first have to leave theirs.", "simulation": "Our own mean-field rate equations, with 15 sites a nm² and nothing fitted to measurements, ran from the clean face for up to 100 cycles. Residues can go on building up for thousands, so even a growth that isn't marked as still changing may later fall, or stop. By-products never return, one with a metal, Si or B but no C or H leaves no faster than its vapour pressure in that functional allows (where it isn't also a reactant, and the calculated solids and 100 Pa of O2 can make it up; RPBE's is often many powers of ten above the others', and can give false etching), and the face keeps its structure. In a cycle, residues stay on top and block the face, and a solid that their chemical potentials favour is only noted. The precursor was also run by itself, on the steps that all its cycles on this face share, and once more with its metal's carbides, nitrides, oxides and phosphides free to grow and one atomic layer of the film within reach. Any carbon of its own can also become graphite, with no barrier, in a third such run, and in no other. In those three its own O, and its N except on a nitride, are crowded as its other fragments are. No other solid has a surface of its own, so the model can miss the growth of an oxide that ends a real window. The cycles ended sooner only where they repeated exactly, or were very slow to integrate. Any others are marked as still changing if their deposit varied by over 5% plus 0.005 atoms a nm² in the last 30, unless they swing. A swing's mean can depend on the time steps. Bare foreign adatoms that are under 1e-20 a site name no solid, unless the face also holds islands of them, or bare carbon chains.", "crowding": "A fragment's binding weakens as in DFT's layers of it, or of one with the same two or more atoms other than H, and steeply beyond the densest, which a small cell can make too sharp for a large ligand. Any other, and NH3, is raised by the layer's spreading pressure times its van der Waals footprint, and if it's volatile by at most its binding. Any attraction in DFT's layers is left out, unless single atoms gather into islands. A gas with a calculated vapour pressure counts as volatile above 1e-4 Pa, a sharp switch that can itself start or stop the growth. Only this cycle's own layers lend their curves, so another cycle on this face may crowd the same fragment differently. A molecule that may lie on top of the layer takes almost no room, so one that evaporates slowly can pile up past a layer. A metal complex's saddle is raised as its reactants are, and any other by the mean of its two sides. There are no hydrogen bonds between unlike species, so NH3 and H2O are hindered too much. In 5678 of our rev-vdW-DF2 calculations of a fragment or a saddle in a layer of another, made after this rule was chosen, the mean rise was 0.52 eV, and 0.80 eV by this rule, whose mean error was 0.50 eV (77% of the rises' mean size). 40% of those layers were of O, CO, Cl or F, and 75% on pure metals. A full layer can jam, since a step's products need their whole size in it, which can give a false lack of growth. Growth can be very sensitive to those sizes: making one residue 7% smaller cut one cycle's a hundredfold, and giving fragments that differ only in H their own sizes, in place of one, moved some onsets by over 200 K, in several functionals alike. The model also assumes that H crowds only H, that bare metal atoms crowd only each other, that a co-reactant's own O, N, halogen, Si, B, Al or Zn species crowd only each other (but for O beside a halide or oxide precursor), and that all the rest crowd each other. In DFT's layers those groups do crowd each other. The assumption stands in for a real layer's defects and for reactions on top of it, so the groups' amounts can add up to more than a real face holds. One further run has a single group. Where a layer was calculated in two cells, and its lone fragment binds more strongly in the wider one than in the narrower, that gain is left out, as is any smaller repulsion."}, "checks_against_measurements": ["This model missed our pass mark against published processes (70% of each outcome right, and temperatures within 50 K, better than guessing their median and 75% in order). So did an earlier version, whose cases guided its changes. It ran at its own doses, on flat faces, and is fitted to no case, but wasn't built blind to any. Growth counted, self-limited or not, at any temperature that the paper tried, unless one foreign solid stayed favoured. The figures are rev-vdW-DF2's. Its new cases are too few for a pass. Of 6 processes that grew the metal, it grew it in 3, but all of those are just old cases with one more dose. In 6 that grew an oxide or a nitride, it grew no metal, but nothing else either. For 7 precursors, its temperatures of decomposition were a mean 219 K from the published ones (42% of the absolute temperature; +162 K with its sign), or 120 K (23%; +40 K) if their carbon can become graphite, against 85 K for guessing their median. Many of the published ones are only upper bounds, and one is disputed. On the old cases, which are no test of the changes, it grew the metal in 19 of the 24 that did (RPBE in 4, and rev-vdW-DF2 in 2 if every adsorbate crowds every other), and wrongly in 3 of the 11 that didn't. It was off by 78 K (16%; +58 K) in 18 lowest reported temperatures of growth, against 47 K for guessing, and by 267 K (50%; +255 K) in 8 of decomposition, or 126 K (24%; +37 K) with graphite, against 86 K. Temperatures outside 50 to 650 °C count as those ends, and without graphite 9 of the 15 precursors didn't decompose below 650 °C. Most of the processes that grew the metal burn the ligands of Ru, Rh or Ir, and none confirms the model's growth from a chloride, or of a silicide or an aluminide.", "Against the tabulated enthalpies of 26 whole reactions of 12 precursors (halides, carbonyls and RuO₄), for each molecule of precursor, the mean absolute error was 1.57 eV (47% of the mean size) in rev-vdW-DF2, 1.59 (47%) in r²SCAN+rVV10, 1.94 (57%) in optB88-vdW and 1.76 (52%) in RPBE. Every one was too far uphill in every method, so the methods' spread doesn't show this error. VASP repeated three of them in all but RPBE, and was a further 0.05 to 0.36 eV uphill (2% to 13% of the error). In rev-vdW-DF2, 93 differences between them of over 0.3 eV (5.1 on average) were 15% off, and 95% had the right sign. So rev-vdW-DF2 missed our pass mark (0.5 eV and 15%). For 3 that burn two precursors' ligands, the mean absolute error was 5.53 eV (8.9% of the mean size) in rev-vdW-DF2, 4.46 (7.1%) in r²SCAN+rVV10, 5.67 (9.1%) in optB88-vdW and 4.88 (7.8%) in RPBE. So rev-vdW-DF2 missed our pass mark (the same).", "Against 15 barriers of small molecules on Ru, Rh, Ir and NiAl, derived from measurements (three are those of functionals that match molecular beams, one of them RPBE), the mean absolute error was 0.41 eV (46% of the mean size) in rev-vdW-DF2, 0.50 (55%) in r²SCAN+rVV10, 0.35 (39%) in optB88-vdW and 0.16 (18%) in RPBE. On average rev-vdW-DF2 put the 7 from the gas 0.56 eV (77%) too low, the 5 splittings on the surface 0.29 eV (31%) too low and the 3 recombinations 0.28 eV (22%) too high. In rev-vdW-DF2, 29 differences between them of over 0.2 eV (0.87 on average) were 58% off, and 86% had the right sign. So rev-vdW-DF2 missed our pass mark (0.2 eV and 25%, with differences under 50% off and 85% right in sign). RPBE met it. Trends between faces are barely tested. No measured case had a halogen, a precursor or a large ligand, or was on Mo or a silicide.", "Against 9 binding energies of H, O and small molecules on Ru, Rh and Ir, derived from measurements, the mean absolute error was 0.33 eV (29% of the mean size) in rev-vdW-DF2, 0.49 (43%) in r²SCAN+rVV10, 0.33 (29%) in optB88-vdW and 0.29 (25%) in RPBE. In rev-vdW-DF2, all of them were too strong. RPBE's error is mostly that of NH₃ and two alkanes, which it binds too weakly or not at all. In rev-vdW-DF2, 7 differences between them of over 0.2 eV (0.61 on average) were 25% off, and 100% had the right sign. So rev-vdW-DF2 missed our pass mark (0.2 eV and 25%, with differences under 50% off and 85% right in sign). Trends between faces are barely tested. No measured case had a halogen, a precursor or a large ligand, or was on Mo or a compound."], "this_network": {"fragments": 82, "steps": {"with a saddle": 107, "with an estimated top": 3}, "layers": 11}, "how_steps_are_given": "Each functional's list is the reaction energy and the barrier (electronic, in eV), and log10 of the rate constant per second at 200, 300 and 400 °C. All are for the bare face, and count from reactants that lie apart, so crowding changes them. A rate is the constant times each reactant's coverage, and a landing's is for one site at its dose's pressure. The bonds and the prefactor are rev-vdW-DF2's, and the prefactor goes with the electronic barrier at 300 °C. The lists of fastest steps rank only scissions, chosen transfers and desorption, and not additions or most other reverse steps, which may be faster.", "cycle": {"simulation": "rev-vdW-DF2's at 400 °C", "outcome": "no growth of Rh, with solid C favoured", "route": "A closed route for one unit of film, which doesn't run at any useful rate. It's pieced together from the commonest steps in any of that simulation's cycles, with a preference for taking up a co-reactant and for ordinary by-products.", "net": {"reaction": "Rh(acac)3(g) + 3/2 chd(g) → Rh(s) + 3 Hacac(g) + 3/2 C6H6(g)", "electronic energy, and free energy at 200, 300 and 400 °C with each gas at 1 bar, in eV": {"rev-vdW-DF2": [-1.11, -2.93, -3.27, -3.61], "r²SCAN+rVV10": [-0.76, -2.59, -2.93, -3.26], "optB88-vdW": [-0.79, -2.62, -2.96, -3.29], "RPBE": [-1.7, -3.52, -3.87, -4.2]}, "agreement": "The functionals agree on the sign at 300 °C, where they differ by up to 0.94 eV, or 29% of its mean size.", "by_other_methods": {"about": "Enthalpy at 298 K, partly from measurement. The gases and the solid's free atoms are in each method, in Gaussians, with rev-vdW-DF2's vibrations. The atoms condense by their elements' measured enthalpies of sublimation (CRC Handbook, 2000), and a compound forms from its elements in rev-vdW-DF2. It has no spin–orbit coupling, whose lowering of a heavy atom would put deposition further downhill. No rate or simulation uses it. Against the tabulated enthalpies of 12 reductions of gaseous halides and oxides by H₂, the mean absolute error was 0.46 eV (20% of the mean size) in ωB97M-V, 0.55 (23%) in ωB97M(2) and 0.35 (15%) in CCSD(T). So ωB97M-V missed our pass mark (0.5 eV and 15%). On the 26 reactions by which the slabs' methods were checked, the mean absolute error was 0.72 eV (21% of the mean size) in ωB97M-V, 0.85 (25%) in ωB97M(2) and 0.32 (9.4%) in CCSD(T). On the 3 that burn ligands, the mean absolute error was 1.68 eV (2.7% of the mean size) in ωB97M-V, 1.68 (2.7%) in ωB97M(2) and 0.32 (2.1%) in CCSD(T) (on the 1 that gave a value). No scored case had Rh or Ir.", "enthalpy_at_25_°C_eV": {"ωB97M-V": -1.55, "ωB97M(2)": -1.02}}}, "doses": [{"dose": "Rh(acac)3", "sum": "Rh(acac)3(g) + 3 CHCCHCHC* → Rh(s) + 3 Hacac(g) + 3 CCHCHC* + 3 C*", "steps": [{"step": "Rh(acac)3(g) → Rh(acac)3*", "rev-vdW-DF2": [-2.44, 0.0, 3.6, 3.6, 3.5], "r²SCAN+rVV10": [-3.27, 0.0, 3.6, 3.6, 3.5], "optB88-vdW": [-2.52, 0.0, 3.6, 3.6, 3.5], "RPBE": [1.55, 1.55, -21.9, -19.1, -17.1]}, {"step": "Rh(acac)3* → Rh(acac)2* + acac*", "note": "Its top isn't a converged saddle, but is held where a learned potential's was.", "rev-vdW-DF2": [-1.3, 0.82, 5.0, 6.5, 7.5], "r²SCAN+rVV10": [-1.54, 0.94, 3.7, 5.4, 6.6], "optB88-vdW": [-1.12, 0.77, 5.5, 6.9, 7.9], "RPBE": [-0.33, 0.83, 4.8, 6.4, 7.4], "log10_prefactor": 13.7}, {"step": "Rh(acac)2* → Rh(acac)* + acac*", "note": "Its top is the highest of several saddles.", "rev-vdW-DF2": [0.8, 1.12, 2.2, 4.3, 5.8], "r²SCAN+rVV10": [0.98, 1.29, 0.4, 2.9, 4.6], "optB88-vdW": [0.78, 1.1, 2.5, 4.5, 6.0], "RPBE": [0.25, 0.79, 5.8, 7.3, 8.3], "bonds_at_the_saddle": "Rh–O 2.73 Å", "log10_prefactor": 14.2}, {"step": "CHCCHCHC* → CCHCHC* + CH*", "times": "3", "rev-vdW-DF2": [-0.42, 0.83, 4.2, 5.6, 6.7], "r²SCAN+rVV10": [-0.61, 0.8, 4.5, 5.9, 6.9], "optB88-vdW": [-0.27, 0.89, 3.6, 5.1, 6.3], "RPBE": [-0.22, 0.88, 3.6, 5.2, 6.3], "bonds_at_the_saddle": "C–C 2.35 Å", "log10_prefactor": 13.0}, {"step": "CH* → C* + H*", "times": "3", "rev-vdW-DF2": [0.28, 1.03, 3.5, 5.2, 6.4], "r²SCAN+rVV10": [0.17, 0.98, 3.9, 5.6, 6.8], "optB88-vdW": [0.35, 1.09, 2.8, 4.6, 5.9], "RPBE": [0.37, 1.1, 2.7, 4.5, 5.9], "bonds_at_the_saddle": "C–H 1.61 Å", "log10_prefactor": 14.2}, {"step": "Rh(acac)* + H* → Rh* + Hacac*", "note": "Its top is the highest of several saddles.", "rev-vdW-DF2": [0.25, 1.12, 1.5, 3.5, 4.9], "r²SCAN+rVV10": [0.26, 1.26, 0.0, 2.3, 3.8], "optB88-vdW": [0.34, 1.16, 1.1, 3.1, 4.6], "RPBE": [0.57, 1.36, -1.1, 1.3, 3.0], "bonds_at_the_saddle": "Rh–O 2.03 Å, O–H 1.41 Å", "log10_prefactor": 13.3}, {"step": "acac* + H* → Hacac*", "times": "2", "rev-vdW-DF2": [0.11, 0.88, 3.7, 5.3, 6.4], "r²SCAN+rVV10": [0.18, 0.99, 2.5, 4.3, 5.6], "optB88-vdW": [0.11, 0.92, 3.2, 4.9, 6.1], "RPBE": [0.06, 0.9, 3.5, 5.1, 6.3], "bonds_at_the_saddle": "O–H 1.39 Å", "log10_prefactor": 13.0}, {"step": "Hacac* → Hacac(g)", "times": "3", "rev-vdW-DF2": [1.58, 1.58, 3.0, 5.9, 7.9], "r²SCAN+rVV10": [2.06, 2.06, -2.1, 1.7, 4.3], "optB88-vdW": [1.57, 1.57, 3.2, 6.0, 8.0], "RPBE": [-0.33, 0.0, 13.0, 13.1, 13.1], "log10_prefactor": 19.8}, {"step": "Rh* → Rh(s)", "reaction_energy_eV": {"rev-vdW-DF2": -1.55, "r²SCAN+rVV10": -1.62, "optB88-vdW": -1.47, "RPBE": -1.36}}]}, {"dose": "chd", "sum": "3/2 chd(g) + 3 CCHCHC* + 3 C* → 3/2 C6H6(g) + 3 CHCCHCHC*", "steps": [{"step": "chd(g) → chd*", "times": "3/2", "rev-vdW-DF2": [-2.4, 0.0, 5.0, 4.9, 4.9], "r²SCAN+rVV10": [-2.81, 0.0, 5.0, 4.9, 4.9], "optB88-vdW": [-2.3, 0.0, 5.0, 4.9, 4.9], "RPBE": [-0.7, 0.0, 5.0, 4.9, 4.9]}, {"step": "chd* → cyclo[CH2CHCHCHCHCH]* + H*", "times": "3/2", "rev-vdW-DF2": [-0.62, 0.29, 10.2, 10.7, 11.1], "r²SCAN+rVV10": [-0.73, 0.28, 10.3, 10.8, 11.1], "optB88-vdW": [-0.52, 0.32, 9.9, 10.4, 10.8], "RPBE": [-0.45, 0.31, 10.0, 10.5, 10.9], "bonds_at_the_saddle": "C–H 1.14 Å", "log10_prefactor": 13.3}, {"step": "cyclo[CH2CHCHCHCHCH]* → C6H6* + H*", "times": "3/2", "rev-vdW-DF2": [-0.6, 0.34, 10.4, 10.8, 11.2], "r²SCAN+rVV10": [-0.66, 0.33, 10.4, 10.9, 11.2], "optB88-vdW": [-0.53, 0.43, 9.5, 10.1, 10.5], "RPBE": [-0.47, 0.44, 9.3, 10.0, 10.4], "bonds_at_the_saddle": "C–H 1.51 Å", "log10_prefactor": 13.8}, {"step": "C6H6* → C6H6(g)", "times": "3/2", "rev-vdW-DF2": [2.39, 2.39, -7.8, -3.4, -0.4], "r²SCAN+rVV10": [2.81, 2.81, -12.3, -7.1, -3.5], "optB88-vdW": [2.21, 2.21, -5.9, -1.8, 1.0], "RPBE": [0.61, 0.61, 11.1, 12.2, 13.0], "log10_prefactor": 17.6}, {"step": "C* + H* → CH*", "times": "3", "rev-vdW-DF2": [-0.28, 0.74, 5.5, 6.9, 7.8], "r²SCAN+rVV10": [-0.17, 0.82, 4.7, 6.2, 7.3], "optB88-vdW": [-0.35, 0.74, 5.5, 6.9, 7.9], "RPBE": [-0.37, 0.73, 5.6, 7.0, 8.0], "bonds_at_the_saddle": "C–H 1.61 Å", "log10_prefactor": 13.4}, {"step": "CCHCHC* + CH* → CHCCHCHC*", "times": "3", "rev-vdW-DF2": [0.42, 1.25, -0.3, 2.0, 3.7], "r²SCAN+rVV10": [0.61, 1.41, -2.0, 0.6, 2.5], "optB88-vdW": [0.27, 1.16, 0.6, 2.8, 4.4], "RPBE": [0.22, 1.1, 1.2, 3.3, 4.8], "bonds_at_the_saddle": "C–C 2.35 Å", "log10_prefactor": 13.0}]}]}, "competing_reactions": {"fastest_steps_of_each_reactant_and_ligand": {"Rh(acac)3*": [{"step": "Rh(acac)3* → Rh(CH3C(O)CHC(CH2)O)(acac)2* + H*", "rev-vdW-DF2": [-1.2, 0.39, 10.1, 10.6, 10.9], "r²SCAN+rVV10": [-1.55, 0.33, 10.7, 11.1, 11.4], "optB88-vdW": [-1.04, 0.5, 8.9, 9.6, 10.1], "RPBE": [0.23, 0.5, 8.9, 9.6, 10.1], "bonds_at_the_saddle": "C–H 1.39 Å", "log10_prefactor": 14.0}, {"step": "Rh(acac)3* → Rh(acac)2* + acac*", "values": "as above"}, {"step": "Rh(acac)3* → Rh(acac)3(g)", "rev-vdW-DF2": [2.44, 2.44, -4.0, 0.6, 3.9], "r²SCAN+rVV10": [3.27, 3.27, -12.9, -6.7, -2.4], "optB88-vdW": [2.52, 2.52, -4.8, 0.0, 3.3], "RPBE": [-1.55, 0.0, 13.0, 13.1, 13.1], "log10_prefactor": 22.1}], "chd*": [{"step": "chd* → cyclo[CH2CHCHCHCHCH]* + H*", "values": "as above"}, {"step": "chd* → chd(g)", "rev-vdW-DF2": [2.4, 2.4, -7.2, -2.7, 0.4], "r²SCAN+rVV10": [2.81, 2.81, -11.5, -6.3, -2.7], "optB88-vdW": [2.3, 2.3, -6.1, -1.9, 1.1], "RPBE": [0.7, 0.7, 11.0, 12.2, 13.1], "log10_prefactor": 18.4}], "acac*": [{"step": "acac* → CH3C(O)CHC(CH2)O* + H*", "rev-vdW-DF2": [-0.29, 0.39, 10.5, 11.1, 11.4], "r²SCAN+rVV10": [-0.41, 0.32, 11.2, 11.6, 11.9], "optB88-vdW": [-0.25, 0.46, 9.8, 10.4, 10.9], "RPBE": [-0.26, 0.43, 10.1, 10.7, 11.2], "bonds_at_the_saddle": "C–H 1.42 Å", "log10_prefactor": 14.5}]}, "the_precursor_alone": {"about": "One dose and purge of the precursor on the clean face at 400 °C, in rev-vdW-DF2's simulation.", "gases_given_off_less_taken_up_per_nm2": {"H2(g)": 6.1, "CO(g)": 3.5, "Rh(acac)3(g)": -0.58}, "left_on_each_nm2": {"C*": 4.0, "C2*": 0.59}, "one_of_its_routes": "Rh(acac)3(g) → Rh(s) + 6 CO(g) + 21/2 H2(g) + 9 C*", "steps": [{"step": "Rh(acac)3(g) → Rh(acac)3*", "values": "as above"}, {"step": "Rh(acac)3* → Rh(CH3C(O)CHC(CH2)O)(acac)2* + H*", "values": "as above"}, {"step": "Rh(CH3C(O)CHC(CH2)O)(acac)2* → Rh(acac)2* + CH3C(O)CHC(CH2)O*", "rev-vdW-DF2": [-0.39, 0.96, 4.5, 6.2, 7.5], "r²SCAN+rVV10": [-0.4, 1.09, 3.1, 5.1, 6.5], "optB88-vdW": [-0.33, 0.92, 5.0, 6.6, 7.8], "RPBE": [-0.82, 0.56, 8.7, 9.8, 10.5], "bonds_at_the_saddle": "Rh–O 2.72 Å", "log10_prefactor": 14.7}, {"step": "Rh(acac)2* → Rh(CH3C(O)CHC(CH2)O)(acac)* + H*", "rev-vdW-DF2": [-0.42, 0.42, 10.5, 11.1, 11.5], "r²SCAN+rVV10": [-0.53, 0.39, 10.7, 11.3, 11.7], "optB88-vdW": [-0.36, 0.47, 9.9, 10.6, 11.1], "RPBE": [-0.28, 0.41, 10.6, 11.2, 11.6], "bonds_at_the_saddle": "C–H 1.41 Å", "log10_prefactor": 14.8}, {"step": "Rh(CH3C(O)CHC(CH2)O)(acac)* → Rh(acac)* + CH3C(O)CHC(CH2)O*", "note": "Its top is the highest of several saddles.", "rev-vdW-DF2": [0.93, 1.29, 0.2, 2.7, 4.3], "r²SCAN+rVV10": [1.1, 1.36, -0.5, 2.1, 3.8], "optB88-vdW": [0.89, 1.26, 0.6, 2.9, 4.6], "RPBE": [0.27, 1.07, 2.7, 4.7, 6.0], "bonds_at_the_saddle": "Rh–O 2.47 Å", "log10_prefactor": 14.0}, {"step": "Rh(acac)* → Rh(CH3C(O)CHC(CH2)O)* + H*", "rev-vdW-DF2": [-0.53, 0.35, 9.9, 10.3, 10.6], "r²SCAN+rVV10": [-0.7, 0.29, 10.5, 10.8, 11.0], "optB88-vdW": [-0.42, 0.46, 8.8, 9.4, 9.8], "RPBE": [-0.15, 0.61, 7.1, 8.0, 8.7], "bonds_at_the_saddle": "C–H 1.40 Å", "log10_prefactor": 13.4}, {"step": "Rh(CH3C(O)CHC(CH2)O)* → Rh* + CH3C(O)CHC(CH2)O*", "rev-vdW-DF2": [0.39, 0.71, 5.3, 6.6, 7.6], "r²SCAN+rVV10": [0.37, 0.68, 5.6, 6.9, 7.8], "optB88-vdW": [0.41, 0.71, 5.3, 6.6, 7.6], "RPBE": [0.4, 0.77, 4.7, 6.2, 7.2], "bonds_at_the_saddle": "Rh–O 2.38 Å", "log10_prefactor": 12.9}, {"step": "CH3C(O)CHC(CH2)O* → CH2C(O)CHC(CH2)O* + H*", "times": "3", "rev-vdW-DF2": [-0.4, 0.26, 10.7, 10.9, 11.1], "r²SCAN+rVV10": [-0.52, 0.2, 11.3, 11.4, 11.6], "optB88-vdW": [-0.29, 0.39, 9.3, 9.8, 10.2], "RPBE": [-0.12, 0.52, 7.9, 8.7, 9.2], "bonds_at_the_saddle": "C–H 1.44 Å", "log10_prefactor": 13.2}, {"step": "CH2C(O)CHC(CH2)O* → CH2C(O)CHC(CH)O* + H*", "times": "3", "rev-vdW-DF2": [0.54, 1.13, 3.2, 5.1, 6.4], "r²SCAN+rVV10": [0.63, 1.24, 2.0, 4.1, 5.5], "optB88-vdW": [0.62, 1.2, 2.4, 4.4, 5.8], "RPBE": [0.38, 0.99, 4.7, 6.3, 7.4], "bonds_at_the_saddle": "C–H 1.58 Å", "log10_prefactor": 15.0}, {"step": "CH2C(O)CHC(CH)O* → CH2C(O)CHCO* + CH*", "times": "3", "rev-vdW-DF2": [-0.68, 0.52, 7.8, 8.7, 9.4], "r²SCAN+rVV10": [-0.86, 0.52, 7.8, 8.7, 9.4], "optB88-vdW": [-0.59, 0.6, 7.0, 8.1, 8.8], "RPBE": [-0.45, 0.65, 6.4, 7.6, 8.4], "bonds_at_the_saddle": "C–C 1.82 Å", "log10_prefactor": 13.3}, {"step": "CH2C(O)CHCO* → CH2C(CH)O* + CO*", "times": "3", "rev-vdW-DF2": [-0.26, 0.82, 5.4, 6.9, 7.9], "r²SCAN+rVV10": [-0.28, 0.91, 4.4, 6.1, 7.3], "optB88-vdW": [-0.23, 0.81, 5.5, 7.0, 8.0], "RPBE": [-0.44, 0.6, 7.7, 8.8, 9.6], "bonds_at_the_saddle": "C–C 1.83 Å", "log10_prefactor": 14.1}, {"step": "CH2C(CH)O* → CH2C(C)O* + H*", "times": "3", "rev-vdW-DF2": [-0.1, 0.45, 10.3, 10.9, 11.4], "r²SCAN+rVV10": [-0.17, 0.56, 9.1, 10.0, 10.6], "optB88-vdW": [-0.02, 0.47, 10.1, 10.8, 11.3], "RPBE": [-0.04, 0.23, 12.6, 12.9, 13.1], "bonds_at_the_saddle": "C–H 1.55 Å", "log10_prefactor": 14.9}, {"step": "CH2C(C)O* → CH2CO* + C*", "times": "3", "rev-vdW-DF2": [-0.29, 0.55, 8.4, 9.3, 10.0], "r²SCAN+rVV10": [-0.39, 0.65, 7.3, 8.5, 9.3], "optB88-vdW": [-0.27, 0.54, 8.5, 9.4, 10.1], "RPBE": [-0.27, 0.39, 10.1, 10.8, 11.2], "bonds_at_the_saddle": "C–C 1.99 Å", "log10_prefactor": 14.2}, {"step": "CH2CO* → CHCO* + H*", "times": "3", "rev-vdW-DF2": [-0.17, 0.5, 9.6, 10.3, 10.8], "r²SCAN+rVV10": [-0.14, 0.56, 8.9, 9.7, 10.3], "optB88-vdW": [-0.12, 0.55, 9.0, 9.8, 10.4], "RPBE": [-0.26, 0.4, 10.6, 11.2, 11.6], "bonds_at_the_saddle": "C–H 1.54 Å", "log10_prefactor": 14.7}, {"step": "CHCO* → CO* + CH*", "times": "3", "rev-vdW-DF2": [-1.19, 0.24, 11.0, 11.4, 11.7], "r²SCAN+rVV10": [-1.33, 0.2, 11.4, 11.8, 12.0], "optB88-vdW": [-1.13, 0.32, 10.1, 10.7, 11.0], "RPBE": [-1.11, 0.31, 10.2, 10.8, 11.1], "bonds_at_the_saddle": "C–C 1.59 Å", "log10_prefactor": 13.5}, {"step": "CO* → CO(g)", "times": "6", "rev-vdW-DF2": [2.1, 2.1, -5.7, -1.9, 0.7], "r²SCAN+rVV10": [2.3, 2.3, -7.8, -3.7, -0.8], "optB88-vdW": [2.0, 2.0, -4.6, -1.0, 1.5], "RPBE": [1.58, 1.58, -0.2, 2.7, 4.6], "log10_prefactor": 16.6}, {"step": "CH* → C* + H*", "times": "6", "values": "as above"}, {"step": "2 H* → H2*, with no saddle by assumption", "times": "21/2", "note": "Many starts of H2* fell apart as they relaxed on the learned potential PET-MAD, so the simulation lets it split and rejoin with no saddle, beside any path that has one. DFT didn't test that.", "reaction_energy_eV": {"rev-vdW-DF2": 0.57, "r²SCAN+rVV10": 0.62, "optB88-vdW": 0.53, "RPBE": 0.53}}, {"step": "H2* → H2(g)", "times": "21/2", "rev-vdW-DF2": [0.47, 0.47, 9.4, 10.2, 10.7], "r²SCAN+rVV10": [0.65, 0.65, 7.4, 8.6, 9.3], "optB88-vdW": [0.39, 0.39, 10.3, 10.9, 11.3], "RPBE": [0.22, 0.22, 12.0, 12.3, 12.6], "log10_prefactor": 14.3}, {"step": "Rh* → Rh(s)", "values": "as above"}]}, "by_thermodynamics": {"about": "Each reactant's most favourable overall reaction by itself or with the film, whatever its rate, among the calculated solids and this network's gases, by rev-vdW-DF2's free energy at 300 °C.", "Rh(acac)3": {"reaction": "Rh(acac)3(g) → Rh(s) + 27/4 C(s) + 3 CO2(g) + 21/4 CH4(g)", "electronic energy, and free energy at 200, 300 and 400 °C with each gas at 1 bar, in eV": {"rev-vdW-DF2": [-4.12, -9.22, -10.18, -11.11], "r²SCAN+rVV10": [-3.84, -8.94, -9.89, -10.83], "optB88-vdW": [-4.01, -9.11, -10.07, -11.0], "RPBE": [-4.95, -10.05, -11.01, -11.94]}, "agreement": "The functionals agree on the sign at 300 °C, where they differ by up to 1.12 eV, or 11% of its mean size."}, "chd": {"reaction": "chd(g) → 4 C(s) + 2 CH4(g)", "electronic energy, and free energy at 200, 300 and 400 °C with each gas at 1 bar, in eV": {"rev-vdW-DF2": [-2.61, -3.19, -3.29, -3.38], "r²SCAN+rVV10": [-2.76, -3.33, -3.44, -3.53], "optB88-vdW": [-2.65, -3.22, -3.32, -3.42], "RPBE": [-2.14, -2.71, -2.81, -2.91]}, "agreement": "The functionals agree on the sign at 300 °C, where they differ by up to 0.63 eV, or 20% of its mean size."}}, "decomposition_in_the_gas": {"method": "Single points in Gaussian bases in our DFT code, on PBE0-D3(BJ) structures, for the single steps that a search with the learned potential OrbMol-v2 found likeliest. Saddles have transition-state theory's rates, and bonds that break without one a ceiling, from rejoining at every collision. The rates are for 10 Pa of the vapour in 100 Pa of N2, and are forward ones alone, so less is lost where the products rejoin. Surfaces, chains and routes of several steps aren't counted, and can be far faster. Against 5 measured rates of silanes' and aluminium alkyls' eliminations at high pressure, the rates were off by a mean factor of 18.1 in ωB97M-V, 19.8 in PBE0-D3(BJ) and 86.0 in r²SCAN-D4. As free-energy barriers, in ωB97M-V, 8 differences between them of over 0.2 eV (0.68 on average) were 29% off, and 100% had the right sign. So ωB97M-V missed our pass mark (tenfold, with differences under 50% off and 85% right in sign). No transition metal's rate was checked, nor the slowing at low pressure. These rates aren't in the simulation.", "Rh(acac)3": {"fastest_at_400_°C": "Rh(acac)3 → Rh(acac)2 + acac", "log10 of a ceiling on the calculated channels' forward rate per second at 200, 300 and 400 °C": {"ωB97M-V": [-8.3, -3.0, 0.8], "PBE0-D3(BJ)": [-8.3, -2.9, 0.8], "r²SCAN-D4": [-11.1, -5.8, -1.7], "ωB97M(2)": [-11.8, -5.9, -1.7]}}, "chd": {"fastest_at_400_°C": "chd → cyclo[CH2CHCHCHCHCH] + H", "doubts": ["A molecule with a ring or a multiple bond often falls apart fastest by a shift of hydrogen, a retro-ene step or its ring's opening, which the total lacks."], "log10 of a ceiling on the calculated channels' forward rate per second at 200, 300 and 400 °C": {"ωB97M-V": [-17.9, -11.9, -7.6], "PBE0-D3(BJ)": [-15.8, -10.2, -6.2], "r²SCAN-D4": [-14.8, -9.3, -5.4], "ωB97M(2)": [-18.4, -12.3, -7.9], "CCSD(T)": [-18.5, -12.3, -8.0]}}}}, "simulated_growth": {"about": "Simulated every 25 °C. Growth is the metal's atoms a nm² in the last cycle, and counts from 0.15. It's unlimited, as in chemical vapour deposition, if it's over 30 or if a dose of the precursor by itself still deposits over a quarter as much after 200 to 1,900 s of it, on the shared steps, which lack any traps or routes that this cycle's add. That deposit may then still be changing, by tenfold or more. What one reactant deposits otherwise is named at about that share, and etching is a net loss of the metal. Such rates assume an endless supply of gas. Self-limited growth needn't be saturated, since the cycle may clear the residues that stop a reactant by itself. A window is where growth is self-limited, the metal's share of the deposit is within 9 at.% of the film's, the precursor doesn't go on depositing with its residues, and no foreign solid is named. One is named only if it's favoured at the end of every dose (in unlimited growth, of the precursor's), among the elements and the incomplete set of compounds, nearly all binary, that were calculated. The face also has to hold over one atom a nm² of each of its foreign elements, even if only in whole ligands, so a solid may be favoured within a window too. Of several, the one that gains most for each of its atoms is named, though another may be more stable. All four functionals put every checked deposition from a halide, a carbonyl or RuO4 too far uphill, by about half of its enthalpy's mean size, so a lack of growth, or etching, may be false even where they agree.", "doubt": "The precursor's carbon has no sink in the model's main runs, so any that stays shuts the face, and limits the growth by assumption. A lack of deposition by the precursor alone, or a window's upper end, is therefore no sign that it's stable. In the other limit, if its carbon can also become graphite with no barrier, which may be too easy, the precursor alone first goes on depositing at 225 °C in rev-vdW-DF2. Only bare C atoms and chains become graphite, so any other fragments can jam the face, and delay that by over 100 K.", "rev-vdW-DF2": {"outcomes": {"50 to 650 °C": "no growth of Rh, with solid C favoured"}, "°C": [100, 150, 200, 250, 300, 350, 400], "Rh in a cycle": [0, 0.023, 0.016, 0, 0, 0, 0], "Rh from the precursor alone, with no sink for its carbon": [0, 0, 0, 0, 0, 0, 0], "Rh from the precursor alone, if its residues can form solids, and its carbon graphite, with no barrier": [0, 0, 0.063, 1.3, 15, 120, 770], "C left in broken ligands by its first dose": [8.2, 8.8, 8.0, 7.2, 6.6, 5.9, 5.2], "at_400_°C_where_the_cycles_give_no_growth": {"left_on_each_nm2": {"CCHCHC*": 4.1, "CCHCHCCHC*": 0.2}}}, "r²SCAN+rVV10": {"outcomes": {"50 to 75 °C": "no growth of Rh, with solid C favoured", "100 to 125 °C": "no growth of Rh", "150 to 200 °C": "no growth of Rh, with solid C favoured", "225 °C": "no growth of Rh", "250 to 650 °C": "no growth of Rh, with solid C favoured"}, "°C": [100, 150, 200, 250, 300, 350, 400], "Rh in a cycle": [0, 0.016, 0, 0.011, 0, 0, 0], "Rh from the precursor alone, with no sink for its carbon": [0, 0.0091, 0, 0, 0, 0, 0], "Rh from the precursor alone, if its residues can form solids, and its carbon graphite, with no barrier": [0, 0.02, 0.038, 0.66, 7.9, 73, 460], "C left in broken ligands by its first dose": [8.3, 8.5, 11, 7.8, 7.9, 7.7, 7.3], "at_400_°C_where_the_cycles_give_no_growth": {"left_on_each_nm2": {"CCHCHC*": 4.4}}}, "optB88-vdW": {"outcomes": {"50 to 650 °C": "no growth of Rh, with solid C favoured"}, "°C": [100, 150, 200, 250, 300, 350, 400], "Rh in a cycle": [0.0097, 0.032, 0.043, 0.059, 0, 0, 0], "Rh from the precursor alone, with no sink for its carbon": [0.005, 0, 0, 0, 0, 0, 0], "Rh from the precursor alone, if its residues can form solids, and its carbon graphite, with no barrier": [0.0052, 0.014, 0.28, 5.0, 55, 430, 2500], "where_the_layer_swings_from_cycle_to_cycle_so_that_the_last_ones'_mean_is_given": "500 to 525 °C", "C left in broken ligands by its first dose": [8.8, 9.8, 8.0, 7.5, 7.0, 6.2, 5.3], "at_400_°C_where_the_cycles_give_no_growth": {"left_on_each_nm2": {"CCHCHC*": 3.6, "CHCCHCHC*": 0.34, "CCHCHCCHC*": 0.32}}}, "RPBE": {"outcomes": {"50 to 325 °C": "no growth of Rh", "350 to 650 °C": "no growth of Rh, with solid C favoured"}, "°C": [100, 150, 200, 250, 300, 350, 400], "Rh in a cycle": [0, 0, 0, 0, 0, 0, 0], "Rh from the precursor alone, with no sink for its carbon": [0, 0, 0, 0, 0, 0, 0], "Rh from the precursor alone, if its residues can form solids, and its carbon graphite, with no barrier": [0, 0, 0, 0, 0, 0, 0], "C left in broken ligands by its first dose": [0, 0, 0, 0, 0, 0, 0], "at_400_°C_where_the_cycles_give_no_growth": {"left_on_each_nm2": {"C*": 1.1}}}, "rev-vdW-DF2, if every adsorbate crowds every other": {"50 to 650 °C": "no growth of Rh, with solid C favoured"}}, "one_simulated_cycle": {"about": "Cycle 100 of rev-vdW-DF2's simulation at 400 °C, on each nm². Only the largest amounts are given.", "doses": [{"dose": "Rh(acac)3", "gases_given_off_less_taken_up": {}, "left_after_its_purge": {"CCHCHC*": 4.1, "CCHCHCCHC*": 0.21}}, {"dose": "chd", "gases_given_off_less_taken_up": {"chd(g)": -4100000, "C6H6(g)": 4100000, "H2(g)": 4100000, "CH4(g)": 0.28, "cyclo[CH2CH2CH2CH2CHCH](g)": 0.068, "C2H2(g)": 0.015, "C2H4(g)": 0.0078}, "left_after_its_purge": {"CCHCHC*": 4.1, "CCHCHCCHC*": 0.2}}]}, "simulated_window_up_to_400_°C": {"rev-vdW-DF2": "none", "r²SCAN+rVV10": "none", "optB88-vdW": "none", "RPBE": "none", "agreement": "No functional has one.", "rev-vdW-DF2, if every adsorbate crowds every other": "none"}}